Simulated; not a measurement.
{"property": "core-level binding energies and their shifts (XPS)", "surface": "bare wurtzite ZnO(10-10)", "species": "What this step leaves on the surface.", "step": "Dissociative adsorption, on bare wurtzite ZnO(10-10): InMe₃ dissociates at its bond to Me", "equation": "InMe₃ → InMe₂* + Me*", "notation": "A star marks what is bound to the surface. Me is methyl.", "molecules": ["InMe₃, trimethylindium (TMIn)"], "structure_from": "r²SCAN+rVV10 in our DFT code relaxed it, after a search with a learned potential. In that functional the step's energy is -2.08 eV, where a negative one is downhill. That doesn't show that the step occurs, and the product may have lower forms.", "series": ["Core levels after a step on several surfaces: InMe₃ dissociates at its bond to Me, changing the surface", "Core levels after a step on bare wurtzite ZnO(10-10): MMe₃ dissociates at its bond to Me, changing the central atom M", "Core levels after a step on bare wurtzite ZnO(10-10): InMe₃ loses one Me after another, the first as it arrives from the gas, changing the number of ligands already lost"], "slab": "The slab was cut from the bulk crystal, with 4 bilayers, of which the lowest 2 are held. Its back is bare and relaxed. Here its cell has 64 Zn, 64 O, In, 3 C and 9 H in all, on 1.34 nm², which makes 0.75 of the added species per nm².", "definition": "A binding energy is the energy that takes one electron out of that atom's core shell, with the other electrons relaxed and the nuclei held, as in the main line of an X-ray photoelectron spectrum (XPS). It counts from the clean face's vacuum level, with the substrate's own lines held where they are on the clean face, as spectra are aligned in practice. A measured spectrum counts from the sample's Fermi level, and so lies several eV lower, so it's the distances between the lines here, the substrate's included, that compare with one. A shift is this line less the other, so that a positive one is a higher binding energy. Its initial-state part is the change in the depth of the shell's Kohn–Sham level without a hole, and its final-state part is the rest, which is negative where the hole is better screened. Satellites, multiplets and vibrations are left out.", "method": "Plane-wave PAW DFT in VASP 6.6.1, in r²SCAN, HSE06 and PBEsol, all on that one structure, with a cutoff of 450 eV, real-space projectors, Gaussian smearing of 0.05 eV, the Γ point, and the Coulomb kernel cut off across the vacuum. The PAW files are Zn, O, In_d, C and H. Each energy is the difference of two self-consistent total energies, with and without the hole (ΔSCF). The hole is spherical and has no spin, and the rest of the core is frozen. The runs have no spin. The electron leaves the slab. Our own classical correction turns the thin slab, with a hole in every cell, into a thick solid with one hole. It treats the hole as a charge in a layered dielectric (after Komsa and Pasquarello, Phys. Rev. Lett. 110, 095505, 2013), whose permittivity is the slab's own answer to a field in r²SCAN. With a hole the bands' fillings are held, with few or no empty bands, so VASP's warnings of too few bands and of their order are expected. The energy is minimised until a step gains under 3 meV, or for at most 16 steps (twice, if those still gain over 30), in PBEsol from the ground state's orbitals, and then in each other functional from the last one's. That aims at the state which grows out of the ground state, though where the hole pulls an empty level down, electrons can drift into it. Charges are Bader's, from critic2, and count the hole's own. They're only a rough guide to a shift, since a hole makes its atom's basin swell, and the border between two atoms of one element moves easily. So a species' gain of Bader electrons overstates what the hole draws from the slab, most of all where its atom is bonded to the surface. A bond here is a distance within about 0.4 Å of the sum of two covalent radii.", "scale": "The calculation gives only differences, so each functional is made to match one measured line of each element, which no shift depends on: In 3d5/2 at 443.9 eV from the Fermi level in indium (as given by the X-Ray Data Booklet), with HSE06 made to match r²SCAN on InMe3 gas instead; C 1s at 290.84 eV in CH4 gas (as given by Wang and Chong, 2025); Zn 2p3/2 at 1021.8 eV from the Fermi level in zinc (as given by the X-Ray Data Booklet), with HSE06 made to match r²SCAN on ZnMe2 gas instead; O 1s at 539.9 eV in H2O gas (as given by Ozaki et al., 2016). ", "known_errors": "Our lab check was on OH, water and small molecules on oxides, half of them on TiO₂. r²SCAN missed 14 measured shifts between two lines of one element in one sample by 0.30 eV on average, or 11% of their mean size (HSE06 by 0.31 eV and PBEsol by 0.29 eV), and by 1.1 at most, and had the right sign in 14 of the 14 of 0.2 eV or more. It missed 4 distances between lines of unlike elements by 0.34 eV on average, or 0.16% (HSE06 by 0.26 eV and PBEsol by 0.53 eV), and by 0.5 at most. That met our own marks. It had no case like this one, with such a species on this sort of substrate, so these values' errors may be larger. The scale of In and Zn is set in a metallic crystal, and carries over to other materials less well. On such scales r²SCAN's binding energies of gases were off from measurements by -0.1 to +0.1 eV for Sn, -1.2 to -0.3 eV for Ti, -1.1 to -0.3 eV for Cr, +0.3 to +0.4 eV for Fe and +0.2 to +0.9 eV for Co (at most 0.3%), and no other element was tested. A distance between such a line and another element's has that error too, and shifts between like compounds should be surer. On the molecules by which we chose the PAW files, r²SCAN's shifts differed on average from those of all-electron PySCF, whose whole core relaxes, by 0.04 eV for In (2%; 3 molecules; 0.08 eV in the final-state part alone), 0.05 eV for C (1%; 10 molecules; 0.03 eV in the final-state part alone), 0.14 eV for Zn (6%; 3 molecules; 0.29 eV in the final-state part alone) and 0.03 eV for O (2%; 8 molecules; 0.05 eV in the final-state part alone). In tests on a few insulators and semiconductors, a line moved by 0.03 eV on average and 0.16 at most with the holes twice as far apart, at the same coverage (21 holes, in PBEsol); by 0.03 eV on average and 0.10 at most with a thicker slab (9 holes, in PBEsol); by 0.01 eV on average and 0.08 at most with a finer k-mesh (15 holes, in PBEsol); by 0.03 eV on average and 0.13 at most with a cutoff of 600 eV and exact projectors (9 holes, in r²SCAN). Between our thin slabs of one compound, the distance of the substrate's own lines from each other varies by up to about 0.4 eV (0.7 in SrTiO₃). No shift of a surface species from a free molecule was checked against measurements, and such a one also has the error of the face's vacuum level. The lines are for this coverage, and include the field of the species in the other cells. In three PBEsol tests outside metals, a quarter of the coverage moved a line by 0.14 to 0.37 eV, or 14 to 27% of the species' change to the vacuum level. A line also depends on its structure: bonds 0.02 Å shorter moved one molecule's Hf 4f by 0.22 eV.", "substrate": {"about": "Its own lines are of a hole on one atom near the clean slab's middle, which is only 5 Å under its outermost atoms, moved by their initial-state shifts to the mean of that element's atoms there.", "binding_energy_eV": {"Zn 2p3/2": {"r²SCAN": 1026.1, "HSE06": 1026.16, "PBEsol": 1026.03}, "O 1s": {"r²SCAN": 535.47, "HSE06": 535.37, "PBEsol": 535.62}}, "electronic_permittivity_in_the_slab's_middle_in_r²SCAN": 4.7, "change_of_the_vacuum_level_from_the_clean_face's_in_r²SCAN_eV": -0.29}, "lines": [{"line": "In 3d5/2", "atom": "In1", "which_is": "In in C2H6In, bonded to 2 C, and to 2 O of the surface", "atoms_like_it_with_itself": 1, "bond_lengths_ang": {"C": [2.16, 2.16], "surface O": [2.21, 2.27]}, "height_over_the_clean_face's_outermost_heavy_atom_ang": 1.7, "binding_energy_eV": {"r²SCAN": 449.97, "HSE06": 449.96, "PBEsol": 449.88}, "shifts": [{"from": "free InMe3's In bonded to 3 C", "eV": {"r²SCAN": -0.53, "HSE06": -0.53, "PBEsol": -0.62}, "initial-state_part_in_r²SCAN_eV": 0.77, "final-state_part_in_r²SCAN_eV": -1.3}], "in_r²SCAN": {"bader_charge_without_and_with_the_hole_e": [1.41, 1.79], "species'_gain_of_bader_electrons_with_the_hole": 0.25, "correction_for_the_hole's_images_already_included_eV": 2.65}}, {"line": "C 1s", "atom": "C2", "which_is": "C in CH3, bonded to 3 H, and to Zn of the surface", "atoms_like_it_with_itself": 1, "bond_lengths_ang": {"H": [1.09, 1.09, 1.1], "surface Zn": [1.97]}, "height_over_the_clean_face's_outermost_heavy_atom_ang": 2.1, "binding_energy_eV": {"r²SCAN": 287.86, "HSE06": 287.81, "PBEsol": 288.0}, "shifts": [{"from": "free InMe3's C bonded to 3 H and In", "eV": {"r²SCAN": -1.49, "HSE06": -1.58, "PBEsol": -1.47}, "initial-state_part_in_r²SCAN_eV": -0.21, "final-state_part_in_r²SCAN_eV": -1.28}], "in_r²SCAN": {"bader_charge_without_and_with_the_hole_e": [-0.29, -1.16], "species'_gain_of_bader_electrons_with_the_hole": 0.39, "correction_for_the_hole's_images_already_included_eV": 2.68}}, {"line": "C 1s", "atom": "C3", "which_is": "C in C2H6In, bonded to 3 H and In", "atoms_like_it_with_itself": 2, "bond_lengths_ang": {"H": [1.09, 1.09, 1.1], "In": [2.16]}, "height_over_the_clean_face's_outermost_heavy_atom_ang": 2.6, "binding_energy_eV": {"r²SCAN": 289.04, "HSE06": 289.09, "PBEsol": 289.1}, "shifts": [{"from": "free InMe3's C bonded to 3 H and In", "eV": {"r²SCAN": -0.31, "HSE06": -0.3, "PBEsol": -0.37}, "initial-state_part_in_r²SCAN_eV": 0.98, "final-state_part_in_r²SCAN_eV": -1.29}], "in_r²SCAN": {"bader_charge_without_and_with_the_hole_e": [-0.36, -1.19], "species'_gain_of_bader_electrons_with_the_hole": 0.18, "range_of_the_like_atoms'_initial-state_shifts_from_this_one_eV": [0.0, 0.22], "correction_for_the_hole's_images_already_included_eV": 2.77}}, {"line": "Zn 2p3/2", "atom": "Zn4", "which_is": "surface Zn bonded to 3 O, and to C of the species", "atoms_like_it_with_itself": 1, "bond_lengths_ang": {"O": [2.04, 2.04, 2.06], "species C": [1.97]}, "height_over_the_clean_face's_outermost_heavy_atom_ang": 0.3, "binding_energy_eV": {"r²SCAN": 1025.83, "HSE06": 1025.8, "PBEsol": 1025.81}, "shifts": [{"from": "the substrate's own line", "eV": {"r²SCAN": -0.27, "HSE06": -0.36, "PBEsol": -0.22}, "initial-state_part_in_r²SCAN_eV": -0.04, "final-state_part_in_r²SCAN_eV": -0.23}], "in_r²SCAN": {"bader_charge_without_and_with_the_hole_e": [1.08, 1.66], "correction_for_the_hole's_images_already_included_eV": 2.48}}, {"line": "O 1s", "atom": "O5", "which_is": "surface O bonded to 3 Zn, and to In of the species", "atoms_like_it_with_itself": 2, "bond_lengths_ang": {"Zn": [1.95, 1.96, 2.06], "species In": [2.21]}, "height_over_the_clean_face's_outermost_heavy_atom_ang": 0.1, "binding_energy_eV": {"r²SCAN": 535.01, "HSE06": 534.9, "PBEsol": 535.2}, "shifts": [{"from": "the substrate's own line", "eV": {"r²SCAN": -0.46, "HSE06": -0.47, "PBEsol": -0.42}, "initial-state_part_in_r²SCAN_eV": -0.43, "final-state_part_in_r²SCAN_eV": -0.03}], "in_r²SCAN": {"bader_charge_without_and_with_the_hole_e": [-1.28, -0.81], "range_of_the_like_atoms'_initial-state_shifts_from_this_one_eV": [0.0, 0.34], "correction_for_the_hole's_images_already_included_eV": 2.45}}], "agreement_of_the_functionals": {"shifts_whose_sign_they_agree_on": 5, "shifts_whose_sign_they_disagree_on": 0, "their_mean_span": "0.09 eV, or 15% of the shifts' mean size"}, "clean_face's_top_atoms'_binding_energies_in_r²SCAN_eV": ["O bonded to 3 Zn, 0.0 Å deep: 534.74", "Zn bonded to 3 O, 0.3 Å deep: 1026.92", "Zn bonded to 4 O, 0.8 Å deep: 1025.75", "O bonded to 4 Zn, 1.0 Å deep: 535.83"], "structure": {"about": "In Å, with z along the outward normal. The atoms with lines are numbered, and the rest of the species and the slab's nearest atoms follow.", "cell_ang": [[12.903, 0.0, 0.0], [0.0, 10.392, 0.0], [0.0, 0.0, 23.0]], "atoms": ["In1 0.00 0.00 0.00", "C2 2.25 -2.84 0.35", "C3 -0.86 -1.77 0.90", "Zn4 1.70 -2.28 -1.46", "O5 1.45 -0.25 -1.65", "H 1.55 -3.58 0.76", "H 3.23 -3.33 0.31", "H 2.32 -2.00 1.05", "H -1.90 -1.55 1.12", "H -0.34 -2.04 1.82", "H -0.80 -2.64 0.24", "C 0.48 2.03 0.57", "H 0.47 2.16 1.65", "H 1.50 2.24 0.23", "H -0.21 2.77 0.15", "Zn 0.07 0.41 -2.85", "Zn 3.15 0.32 -2.46", "O 0.10 -2.75 -2.64", "O 3.22 -2.80 -2.73", "O -1.48 -0.13 -1.71", "Zn 1.61 3.17 -2.05", "Zn -1.54 -2.01 -2.04", "Zn -1.57 3.24 -2.12", "O 0.01 2.36 -2.75", "Zn 3.23 5.65 -2.53", "Zn 4.81 -2.03 -2.04", "O 1.62 4.98 -1.74", "Zn 0.04 5.68 -2.54", "O 3.20 2.30 -2.66", "O -1.58 5.04 -1.74", "O 3.21 -0.21 -4.44", "O 0.01 -0.27 -4.63", "O 4.84 4.97 -1.74", "O 4.82 -0.21 -1.70", "Zn 3.21 -2.18 -4.57", "Zn 0.07 -2.24 -4.55"]}, "run_times": ["the ground state of a slab in VASP, in PBEsol and then r²SCAN and then HSE06, with its answer to a field (141 atoms): 3,258 s on 16 vCPUs (Intel Xeon).", "a core hole of a slab in VASP, in PBEsol and then r²SCAN and then HSE06, 5 runs (141 atoms): 2,514 to 3,128 s each on 16 vCPUs (AMD EPYC)."]}